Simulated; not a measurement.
{"formula": "TlMgAsI6", "space_group": "P312", "property": "electric field gradients and quadrupole couplings", "method": {"name": "r²SCAN+rVV10", "program": "dft", "known_error": "In our tests on 74 crystals, 83 quadrupole couplings of various elements lay typically 10% from the measured ones, and within 25% four times in five, though small ones can be far off."}, "notes": ["The gradients are for atoms at rest. Vzz is the tensor's principal value of largest size. A coupling is the size of eQVzz/h, for the isotope's tabulated quadrupole moment Q (Stone, IAEA, INDC(NDS)-0833, 2021).", "Spin–orbit coupling is left out, which can move the gradients at and beside Tl and I. In our tests it moved some heavy elements' by next to nothing, and Bi's in Bi₂Se₃ by over half.", "We haven't compared a gradient at Tl with measurement, so the known error doesn't cover it.", "The remaining notes are on the crystal's structure and ground state.", "Without spin–orbit coupling, the gap in r²SCAN+rVV10 of a halide of Tl or Pb is typically about 10% too narrow.", "With spin–orbit coupling a gap in r²SCAN+rVV10 is usually too narrow, so it needn't be nearer the real one than the gap without."], "values": {"sites": {"Tl": {"Vzz_1e21_V_per_m2": -3.02, "asymmetry": 0.0}, "Mg": {"Vzz_1e21_V_per_m2": 0.016, "asymmetry": 0.0, "isotope": "25Mg", "quadrupole_coupling_size_MHz": 0.079, "highest_NQR_line_MHz": 0.024}, "As": {"Vzz_1e21_V_per_m2": 0.0}, "I": {"Vzz_1e21_V_per_m2": 41.7, "asymmetry": 0.75, "Vzz_axis": "towards a neighbouring As", "isotope": "127I", "quadrupole_coupling_size_MHz": 693, "highest_NQR_line_MHz": 191}}}, "structure": {"cell": {"a": 7.419, "c": 7.421}, "sites": [["Tl", "1a", 0, 0, 0], ["Mg", "1d", "1/3", "2/3", 0.5], ["As", "1f", "2/3", "1/3", 0.5], ["I", "6l", 0.3691, 0.0035, 0.7256]], "relaxed_in": "r²SCAN+rVV10", "starting_structure": "a calculated one from the Alexandria database"}, "ground_state": {"method": "r²SCAN+rVV10", "program": "dft", "energy_above_hull_meV_per_atom": 49, "magnetic_order": "none"}, "notes_on_the_results": {"notes": ["By Löwdin's projections, I's p orbital along the axis of Vzz holds 1.55 electrons, and the two across it 1.89 each on average. These counts move charge from anions to cations, so they compare only between sites with like neighbours, and to about 0.03 electron. In our tests such counts followed large changes of a gradient, but not always those of about 10%.", "At As, Vzz is under 0.005 in size, and is counted as zero."]}, "run_times": {"this_property": ["r²SCAN+rVV10 single point with electric field gradients (9 atoms, 5×5×5 k-mesh): 33 s on 4 vCPUs (Intel Xeon).", "r²SCAN+rVV10 single point (9 atoms, 5×5×5 k-mesh): 53 s on 4 vCPUs (Intel Xeon).", "Together these used 5.7 vCPU-minutes."]}}